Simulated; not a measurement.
{"formula": "Sn2P2S6", "space_group": "Pc", "property": "an insulator's quasiparticle gap, as photoemission measures it", "method": {"name": "G₀W₀, starting from the crystal as relaxed in r²SCAN", "program": "dft", "settings": {"start": "r²SCAN"}, "as_run": ["G₀W₀ from r²SCAN, by the DFT code, on the structure that r²SCAN relaxed in the DFT code, with the screening's full dependence on frequency and without spin–orbit coupling or phonons."], "by_quantity": ["band gap, least direct gap: G₀W₀ from r²SCAN"], "in_general": "One step of many-body perturbation theory corrects a starting functional's band edges for screened exchange and correlation. Excitons, phonons and spin–orbit coupling, which usually lower absorption edges, are left out. Started from r²SCAN it averaged 0.1 eV above 24 simple solids' measured gaps, and started from HSE06 0.3, scattering by 0.2. From r²SCAN, shallow filled d levels left gaps too narrow, by 1.4 eV in CuCl and 0.5 in ZnO, probably partly because our basis is incomplete. The DFT code calculates the quasiparticle levels. Our own scripts extrapolate them in plane waves and k-points, interpolate the corrections onto the crystal's denser bands, and for heavy atoms may estimate spin–orbit coupling from its effect in r²SCAN."}, "notes": ["G₀W₀ from r²SCAN, by the DFT code, on the structure that r²SCAN relaxed in the DFT code, with the screening's full dependence on frequency and without spin–orbit coupling or phonons."], "caution": "Some of these results are doubtful; see the notes after them.", "structure": {"cell": {"a": 6.601, "b": 7.577, "c": 11.885, "beta": 123.88}, "sites": [["Sn", "2a", 0, 0.1042, 0], ["Sn", "2a", 0.4599, 0.3623, 0.5175], ["P", "2a", 0.08, 0.3628, 0.6414], ["P", "2a", 0.3289, 0.1435, 0.7708], ["S", "2a", 0.101, 0.0527, 0.2494], ["S", "2a", 0.3121, 0.4507, 0.1524], ["S", "2a", 0.4889, 0.0681, 0.6723], ["S", "2a", 0.5569, 0.2309, 0.9612], ["S", "2a", 0.8575, 0.2513, 0.4562], ["S", "2a", 0.905, 0.4525, 0.726]], "relaxed_in": "r²SCAN", "starting_structure": "a measured one from the Crystallography Open Database"}, "values": {"band_gap_by_G₀W₀_from_r²SCAN_in_eV": 3.26, "least_direct_gap_by_G₀W₀_from_r²SCAN_in_eV": 3.35, "excess_of_the_least_direct_gap_over_the_band_gap_by_G₀W₀_from_r²SCAN_in_eV": 0.09}, "notes_on_the_results": {"notes": ["Band gap by G₀W₀: 3.26 eV, indirect, from a point near k = (0.07, 0.3, −0.07) to a point near k = (0.5, 0.21, −1). The least direct gap is 3.35 eV, at the zone-boundary point k = (0.5, 0, −1). Here k is in the reciprocal axes of the conventional cell.", "In r²SCAN, G₀W₀'s two edge states lie 2.38 eV apart. With bare exact exchange in place of r²SCAN's exchange and correlation they would lie 7.9 eV apart, so screening takes back 4.6 eV. The quasiparticles' weights Z are 0.77 at the top and 0.79 at the bottom.", "Convergence: 16 k-points, with the screening and the empty bands cut off at 100 eV, give an unconverged 3.11 eV. Extrapolating the mesh, from 8 and 16 points, changes that by 0.00 eV. Extrapolating the basis, by runs with harder PAW files and cutoffs of up to 260 eV on a coarser mesh, and by a remainder that is fitted to higher cutoffs in small cells, changes it by +0.15 eV. An edge lies between the mesh's points, where the correction is interpolated. The numerical error is about ±0.06 eV, mostly from the basis.", "Spin–orbit coupling narrows r²SCAN's gap by 0.04 eV, and with its effect on each edge G₀W₀ would give about 3.22 eV."], "on_the_method": {"caveats": ["An edge lies between the mesh's points, where the correction is interpolated. The numerical error is about ±0.06 eV, mostly from the basis."], "uncertainty_of_the_calculation": {"band gap": "0.06 eV"}}}, "run_times": {"this_calculation": ["G₀W₀@r²SCAN quasiparticle energies with their ground state, 3 runs (20 atoms): from 46 s (2 k-points, 2,465 bands, 165 eV screening cutoff) to 2.9 min (16 k-points, 1,195 bands, 100 eV screening cutoff) on 16 vCPUs, summing to 4.7 min.", "G₀W₀@r²SCAN quasiparticle energies with their ground state, 2 runs (20 atoms, 2 k-points): 28 s (1,195 bands, 100 eV screening cutoff) and 47 s (1,296 bands, 105 eV screening cutoff) on 4 vCPUs (Intel Xeon).", "G₀W₀@r²SCAN quasiparticle energies with their ground state (20 atoms, 2 k-points, 4,788 bands, 260 eV screening cutoff): 1.8 min on 60 vCPUs (Intel Xeon).", "r²SCAN single point with band energies, 2 runs (20 atoms, 24 k-points): 16 s (bands at 4 k-points) and 17 s (bands at 2 k-points) on 4 vCPUs (Intel Xeon).", "r²SCAN+SOC single point with band energies (20 atoms, 24 k-points, with a search for the band edges over many further k-points): 25 s on 16 vCPUs (AMD EPYC).", "Together these used 3.3 vCPU-hours."]}}